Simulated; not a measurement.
{"series": "interstitial O beside site 64 in a stack of SiO₂ on Si(110), and in stacks of the same bonding, by the channel's share of Ge", "what_changes": "the channel's share of Ge", "about": "These values are gathered from the members' own records, and the series may have further members that aren't given here. A pair of members is compared in the methods that have both. The methods disagree on it if two put it in opposite orders, each by more than any stated margin, and it's otherwise too close to tell if one is within that margin. Signs are counted likewise. A percentage is null where the mean size is within the margin. Agreement between methods doesn't show that they're right.", "quantities": [{"quantity": "the formation energy of charge 0, in eV, with atoms exchanged with their elements", "methods_and_checks": ["Plane-wave PAW DFT, with waves that fade out about a cutoff of 510 eV and end at 561, the one k-point (¼, ¼, ¼) and 0.01 eV of Gaussian smearing. The meta-GGA r²SCAN and the screened hybrid HSE06 each relaxed all the atoms, at a fixed lattice. Each cell is a periodic stack of 200 to 350 atoms or so, and a charge's images are corrected for in a model of layered dielectrics. Each charge has the lowest form that a search found near that site with the charge kept at the defect. Where a level lies outside the stack's gap, one of its charges is only metastable, and may lie several eV over a form that gives its carrier to the bands. A layer's band edges are calculated apart, in the same functional on a k-mesh, and lined up by the potential at its inner atoms. They are the bulk material's, and lack a thin layer's confinement, though a monolayer's are those of the lone sheet. A crystal's have r²SCAN's shift from spin–orbit coupling, which nothing else has, and a glass's lie in the tails of its bands. Against 10 measured levels of dangling bonds at Si and SiC under SiO₂, HSE06 was 0.58 eV off on average (28% of the gap). That failed our check, as it did no better between like cases than predicting no change. On Si its +1/0 levels were on average 0.31 eV too low (28%), and its 0/−1 levels 0.13 eV too high (12%). On SiC those of a C adatom over a second-layer C, which may not be the measured centre, were 2.01 eV too high (62%). Against 46 measured levels of main-group defects in bulk crystals, placed in the middle of such stacks' channels, HSE06 gave a value for 43, and was 0.13 eV off on average (7% of the gap). That missed our marks, but beat predicting no change between like cases. Against 24 measured levels of transition metals placed likewise, HSE06 was 0.18 eV off on average (13% of the gap). That passed our check. Against 9 measured levels in insulators, which are less surely assigned, HSE06 gave a value for 7, and was 0.54 eV off on average (8% of the insulator's calculated gap), mostly too low. That missed our marks, but beat predicting no change between like cases. Against 36 measured valence offsets at insulators, HSE06 was 0.73 eV off on average (36% of their size), mostly too low. That missed our marks, but beat predicting no change between like cases. HSE06's isotropic hyperfine couplings were a median of 22% from 9 measured ones. That missed our marks, but beat predicting no change between like cases."], "members": [{"member": "0%: interstitial O, 7.9 Å into the Si from interface 1, Si(110) under SiO₂ (started beside Si64), from the valence edge of Si", "HSE06": -2.59, "HISS": -2.84, "r²SCAN": -2.77}, {"member": "25%: interstitial O, 9.2 Å into the Si₀.₇₅Ge₀.₂₅ from interface 2, strained Si₀.₇₅Ge₀.₂₅(110) under SiO₂ (started beside Si64), from the valence edge of Si₀.₇₅Ge₀.₂₅", "HSE06": -2.67, "HISS": -2.92, "r²SCAN": -2.84}], "agreement": {"margin": 0.05, "all methods": {"on_each_member's_sign": {"agree": 2, "disagree": 0}, "on_each_pair's_order": {"agree": 1, "disagree": 0}}, "HISS against HSE06": {"on_each_member's_sign": {"agree": 2, "disagree": 0}, "on_each_pair's_order": {"agree": 1, "disagree": 0}, "mean_difference": -0.25, "mean_absolute_difference_as_percent_of_the_mean_size": 9.5, "mean_absolute_difference_in_changes_between_members_as_percent_of_their_mean_size": 0.0}, "r²SCAN against HSE06": {"on_each_member's_sign": {"agree": 2, "disagree": 0}, "on_each_pair's_order": {"agree": 1, "disagree": 0}, "mean_difference": -0.175, "mean_absolute_difference_as_percent_of_the_mean_size": 6.7, "mean_absolute_difference_in_changes_between_members_as_percent_of_their_mean_size": 12.5}}}]}